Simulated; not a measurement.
{"formula": "ScCu", "space_group": "Pnma", "property": "plasma frequency and Fermi velocity", "method": {"name": "r²SCAN", "program": "The DFT code and BoltzTraP2 26.3.1", "known_error": "In our tests on 28 metals, its plasma frequencies missed the measured ones by 13% in the median and were mostly too high, most of all in the magnets Fe and FeSn, at 1.7 and 2.6 times the measured."}, "notes": ["BoltzTraP2 interpolated the bands from 1650 irreducible k-points. The sums over the Fermi surface are at 300 K, without spin–orbit coupling. The plasma frequency is Drude's, unscreened. All electrons are taken to have one mean free path λ, which isn't calculated. Correlations that make electrons heavier are left out."], "values": {"plasma_frequency_eV": 3.16, "rms_fermi_velocity_1e5_m_per_s": 2.97, "resistivity_times_mean_free_path_1e-16_ohm_m2": 16.2, "lowest_plasma_frequency_eV": 2.29, "highest_plasma_frequency_eV": 3.65, "resistivity_times_mean_free_path_along_best_axis_1e-16_ohm_m2": 12.3, "resistivity_times_mean_free_path_along_worst_axis_1e-16_ohm_m2": 28.3}, "structure": {"cell": {"a": 6.532, "b": 4.316, "c": 5.002}, "sites": [["Sc", "4c", 0.1863, 0.25, 0.1525], ["Cu", "4c", 0.0293, 0.25, 0.6413]], "relaxed_in": "r²SCAN", "starting_structure": "a calculated one from the Alexandria database"}, "ground_state": {"method": "r²SCAN", "program": "dft", "energy_above_hull_meV_per_atom": 26, "magnetic_order": "none"}, "notes_on_the_results": {"notes": ["The plasma frequency is 3.65 eV along a, 3.37 along b and 2.29 along c, with a root mean square of 3.16. On their own k-mesh, these sums have 0.76 states per eV and atom at the Fermi level.", "The resistivity times λ is 12.3 × 10⁻¹⁶ Ω m² along a, 14.7 along b and 28.3 along c, with a harmonic mean of 16.2.", "The remaining notes are on the crystal's structure and ground state.", "The crystal lies 26 meV per atom above another structure of this formula, a measured one (COD 1523972) in space group Pm-3m."]}, "run_times": {"this_property": ["r²SCAN single point with band energies (8 atoms, 320 k-points, bands at 105 k-points): 23 s on 4 vCPUs (Intel Xeon).", "r²SCAN single point with band energies, 7 runs (8 atoms, 320 k-points): from 7 s to 42 s (both of those: bands at 320 k-points) on 16 vCPUs, summing to 2.3 min.", "BoltzTraP2, band interpolation and Boltzmann transport, 4 runs (8 atoms): from 3 s (7 bands, 105 irreducible k-points) to 19 s (8 bands, 1,650 irreducible k-points) on 4 vCPUs (AMD EPYC), summing to 32 s.", "Together these used 41 vCPU-minutes."]}}